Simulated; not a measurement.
{"formula": "Pd13Te2", "space_group": "P-1", "property": "relaxed structure and formation energy", "method": {"name": "r²SCAN", "program": "dft", "known_error": "On alloys and other crystals with few anions or none in our tests, it missed measured formation enthalpies by 0.05 eV per atom and volumes by 1.5% on average. Its competing phases and elements may have used one too. Put on one zero, their energies agreed within 0.13 meV per atom in nine of ten, but about one magnetic run in fifty ended in another state."}, "notes": ["A learned potential took the relaxation's first steps, and DFT finished it. No distortion of lower symmetry was looked for, except any that an order of spins or orbitals brings, so the crystal may be unstable against one.", "The values with spin–orbit coupling rest on a further run, with no atom moved. All the others leave it out.", "The hull is built from a list of measured and predicted phases of these elements, in the same method. Most of those were relaxed by a learned potential and then loosely by DFT, which in a few left the potential's cell as it was.", "In our tests the cohesive energies of 22 transition metals missed by 0.4 eV per atom on average, and a compound carries its elements' errors in proportion.", "The states at the Fermi level are averaged over about 0.1 eV.", "A label such as Pd1 counts that element's sites, in the structure's order.", "The formation energy is relative to fcc Pd (ferromagnetic in r²SCAN, unlike the real metal; the moments lower it by about 10 meV per atom) and trigonal Te.", "Our list of phases has no other structure of this formula, so none was compared."], "structure": {"cell": {"a": 6.242, "b": 6.271, "c": 6.944, "alpha": 68.3, "beta": 70.37, "gamma": 84.01}, "sites": [["Pd", "1a", 0, 0, 0], ["Pd", "2i", 0.0667, 0.7405, 0.3961], ["Pd", "2i", 0.195, 0.2077, 0.1926], ["Pd", "2i", 0.267, 0.9343, 0.5961], ["Pd", "2i", 0.3331, 0.6678, 0.9961], ["Pd", "2i", 0.3992, 0.396, 0.391], ["Pd", "2i", 0.4693, 0.1277, 0.8009], ["Te", "2i", 0.1642, 0.4625, 0.7614]], "relaxed_in": "r²SCAN", "before_relaxation": {"source": "a calculated one from the Alexandria database", "space_group": "P-1", "cell": {"a": 6.294, "b": 6.355, "c": 7, "alpha": 68.1, "beta": 70.02, "gamma": 84.08}, "sites": [["Pd", "1a", 0, 0, 0], ["Pd", "2i", 0.0669, 0.7402, 0.3977], ["Pd", "2i", 0.1967, 0.2059, 0.1928], ["Pd", "2i", 0.2669, 0.9345, 0.5975], ["Pd", "2i", 0.3312, 0.667, 0.998], ["Pd", "2i", 0.4002, 0.3966, 0.3911], ["Pd", "2i", 0.4688, 0.1282, 0.8005], ["Te", "2i", 0.1605, 0.4623, 0.7637]]}}, "values": {"formation_energy_eV_per_atom": -0.148, "energy_above_hull_meV_per_atom": 19, "cohesive_energy_eV_per_atom": 4.0, "band_gap_eV": 0.0, "states_at_fermi_level_per_eV_per_atom": 0.66, "unenhanced_sommerfeld_coefficient_mJ_per_K2_per_mol_of_atoms": 1.56, "density_g_per_cm3": 11.44, "volume_Å3_per_atom": 15.85, "magnetic_order": "none", "formation_energy_with_spin_orbit_eV_per_atom": -0.142, "band_gap_with_spin_orbit_eV": 0.0, "states_at_fermi_level_with_spin_orbit_per_eV_per_atom": 0.67, "dimensions_of_bonding": 3, "is_polar": false, "nearest_neighbours_Å": {"Pd–Te": 2.66, "Pd–Pd": 2.76}, "neighbours": {"Pd1, Pd3 and Pd5": "10 Pd at 2.76 to 2.90 Å and 2 Te at 2.85 to 3.02 Å", "Pd2 and Pd6": "2 Te at 2.66 to 2.72 Å and 10 Pd at 2.76 to 2.94 Å", "Pd4 and Pd7": "11 Pd at 2.76 to 2.90 Å and 1 Te at 2.68 to 2.81 Å", "Te": "11 Pd at 2.66 to 3.02 Å"}, "lowest_mixture_of_other_formulas": [{"formula": "Pd5Te", "space_group": "C2/m", "share_of_atoms": 0.8, "formation_energy_eV_per_atom": -0.208, "structure_is_by_analogy": true}, {"formula": "Pd", "share_of_atoms": 0.2}], "energy_above_that_mixture_meV_per_atom": 19}, "notes_on_the_results": {"notes": ["The relaxed crystal is itself among the listed phases, one from Alexandria.", "No lower state came from starting with parallel spins."]}, "run_times": {"relaxation_and_ground_state": ["The learned potential PET-MAD, first guess at the structure, which DFT may not use (15 atoms): 16 s on 4 vCPUs (Intel Xeon).", "r²SCAN single point, 4 runs (15 atoms): from 21 s (150 k-points, light settings) to 55 s (384 k-points) on 4 vCPUs, summing to 2.5 min.", "r²SCAN single point (15 atoms, 150 k-points, spin-polarised, light settings): 13 s on 16 vCPUs (AMD EPYC).", "r²SCAN relaxation (15 atoms, 180 k-points, 6 steps): 4 s on one H100 GPU.", "r²SCAN single point with band energies (15 atoms, 210 k-points, bands at 533 k-points): 48 s on 16 vCPUs (Intel Xeon).", "r²SCAN single point with density of states (15 atoms, 80 k-points, 640-point k-mesh for the density of states): 46 s on 4 vCPUs (Intel Xeon 6975P-C).", "r²SCAN+SOC single point with density of states (15 atoms, 80 k-points, 640-point k-mesh for the density of states): 1.7 min on 16 vCPUs (AMD EPYC).", "Together these used 57 vCPU-minutes and 4 s of an H100."]}}